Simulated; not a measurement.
{"formula": "GeS2", "space_group": "P2_1/c", "property": "point defect", "of": {"defect": "Cl on S's site", "site": ["S", "4e", 0.2213, 0.0364, 0.3779]}, "method": {"name": "r²SCAN+rVV10 supercell at one k-point, searched from several starting structures in PBEsol, corrected for its size, and set against HSE06's band edges", "program": "VASP 6.6.1, with our DFT code for the band edges and the permittivity, and pydefect 0.10.1 for the correction", "known_error": "Twenty donors' levels were 0.15 eV from measured ones on average, but the seven deeper than 0.1 eV were 0.4 off and the worst 1.4; formation energies were 0.5 eV off for Schottky and Frenkel pairs, nearly all in halides, and a like calculation of neutral oxygen vacancies was 0.8 eV off."}, "notes": ["Charges from +1 to −1 were calculated, in a supercell of 96 atoms whose images lie 13.2 Å apart. There, at one mean-value k-point, away from Γ, VASP relaxed ten defect structures with PBEsol, and then, with r²SCAN+rVV10, the best at each charge that the defect held. A relaxation stops, often at its first step in the second functional, once it is predicted to gain under 4 meV more in the first or 8 meV in the second, and that gain is counted. One that runs out of steps may have up to 50 meV left. The size correction (after Kumagai and Oba) uses a static permittivity of 4.2 to 8.0 by axis. Of three sites it is on the one that is lowest at a charge of +1, by 0.18 and 0.35 eV in PBEsol. Its other charges were started only there, and on another site its levels may differ. Of the eight sites that S has, only three were calculated.", "The remaining notes are on the crystal's structure and ground state.", "A real form can lie above another if it is made at high pressure or temperature. DFT can also misrank two forms, as r²SCAN puts rutile above anatase, and hcp Co above bcc.", "The gap in r²SCAN+rVV10 is typically 20 to 30% too narrow, by our tests."], "caution": "Some of these results are doubtful; see the notes after them.", "values": {"host_band_gap_eV": 3.47, "stable_charges": [1, 0, -1], "transition_levels": [{"charges": "+1/0", "above_valence_band_eV": 1.98, "below_conduction_band_eV": 1.49}, {"charges": "0/-1", "above_valence_band_eV": 2.38, "below_conduction_band_eV": 1.09}], "formation_energy_with_fermi_level_at_valence_band_top_eV": {"+1": -0.8, "0": 1.18, "-1": 3.56}, "formation_energy_with_fermi_level_in_mid_gap_eV": 0.93, "growth_for_these_energies": {"favours_the_defect": "most", "chemical_potentials_from_elements_at_0_K_eV": {"Cl": -1.44, "S": -0.59}, "in_equilibrium_with": ["elemental Ge", "solid GeCl₄ from the Materials Project"]}, "unpaired_electrons": {"+1": 0, "0": 1, "-1": 0}, "capture_of_a_carrier": {"charge_before": 0, "captures": "hole", "zero_phonon_line_eV": 1.98, "relaxation_energy_eV": 1.06, "mean_phonon_energy_meV": 21, "huang_rhys_factor": 50.5, "classical_barrier_to_nonradiative_capture_eV": 0.2, "emission_peak_if_radiative_eV": 0.92, "emission_width_at_300_K_eV": 0.57}}, "structure": {"cell": {"a": 6.719, "b": 16.122, "c": 11.445, "beta": 90.79}, "sites": [["Ge", "4e", 0.1576, 0.1527, 0.279], ["Ge", "4e", 0.1734, 0.6925, 0.7761], ["Ge", "4e", 0.329, 0.1516, 0.7208], ["Ge", "4e", 0.3399, 0.5026, 0.7045], ["S", "4e", 0.0731, 0.1691, 0.5998], ["S", "4e", 0.1686, 0.6772, 0.2133], ["S", "4e", 0.1763, 0.6091, 0.622], ["S", "4e", 0.2213, 0.0364, 0.3779], ["S", "4e", 0.2727, 0.1129, 0.1053], ["S", "4e", 0.3293, 0.2442, 0.8633], ["S", "4e", 0.3332, 0.0257, 0.8006], ["S", "4e", 0.4202, 0.6677, 0.9019]], "relaxed_in": "r²SCAN+rVV10", "starting_structure": "a measured one from the Crystallography Open Database"}, "ground_state": {"method": "r²SCAN+rVV10", "program": "our DFT code", "energy_above_hull_meV_per_atom": 8, "magnetic_order": "none"}, "notes_on_the_results": {"notes": ["Aligned by the mean electrostatic potential, HSE06's valence-band top lies 0.42 eV below r²SCAN+rVV10's, and its conduction-band bottom 0.30 eV above r²SCAN+rVV10's, whose gap is 2.75 eV with the supercell's settings. Unless it is said below, a deep level stays put while those edges move, so its depth changes by that edge's shift.", "At a charge of +1, it has 1 Ge at 2.23 Å, where S had 2 Ge at 2.23 Å, and one Ge atom has moved 0.7 Å away from the defect's site. At a charge of 0, with one unpaired electron and 42% of the atoms' spin on one Ge, it has 1 Ge at 2.21 Å, where S had 2 Ge at 2.23 Å, and lies 0.5 Å off the site. At a charge of −1, it has 1 Ge at 2.20 Å, where S had 2 Ge at 2.23 Å, and lies 0.8 Å off the site.", "At a charge of 0 the defect can capture a hole from the valence-band top, which frees 1.98 eV. The atoms then move, by 11.7 amu^½ Å in mass-weighted distance, and give 1.06 eV to phonons, so the emission peaks at 0.92 eV. Of that relaxation, 0.11 eV is the correction for the cell's size, mostly for the ions' polarisation beyond it. The motion and its forces are only those within the cell. By the forces that set off that motion, the phonons' mean energy is 21 meV, and so the Huang–Rhys factor is 50. That makes the band 0.35 eV wide at half its height in the cold, and 0.57 eV at 300 K. The two states' parabolas cross 0.20 eV up, which is the classical barrier to capture without light. Any error in HSE06's gap passes into these energies. Stiff modes rule the phonons' mean energy, so the Huang–Rhys factor is a lower bound. In our tests in GaN, this method's emission peaks were 0.15 to 0.9 eV too low.", "Cl₂ is taken as no richer than at 1000 K and 1 bar, and all else is at 0 K. With the Fermi level less than 0.80 eV above the valence-band top its energy is below zero, so it would form until it had pushed the Fermi level back.", "Only the nearest neighbours are listed, so longer bonds may be left out. HSE06 often makes so wide a gap too narrow, by a few tenths of an eV or, in the widest, by over 2 eV, so levels may lie further from one edge or both than is given, and one just inside the true gap may be missed. The edges' error also passes into the formation energies of charged states, and of those with a shallow or localised carrier.", "The remaining notes are on the crystal's structure and ground state.", "The crystal lies 8 meV per atom above another structure of this formula, a measured one (COD 1528803) in space group I-42d, whose strongest bonds, judged by their lengths, form a three-dimensional network."]}, "run_times": {"this_property": ["Our DFT code, r²SCAN single point, 2 runs (48 atoms): 10 s (8 k-points) and 20 s (36 k-points) on 16 vCPUs (AMD EPYC).", "Our DFT code, r²SCAN single point with band energies, 3 runs (48 atoms): from 15 s (8 k-points, bands at 15 k-points) to 27 s (8 k-points, bands at 37 k-points) on 16 vCPUs (AMD EPYC), summing to 63 s.", "Our DFT code, HSE06 single point with band energies (48 atoms, 4 k-points, bands at 2 k-points): 3.3 min on 32 vCPUs (AMD EPYC).", "Our DFT code, r²SCAN DFPT Γ-point phonons, permittivity and Born charges with their ground state (48 atoms, 16 k-points, 16-point k-mesh for the density and further k-points of its own for the field's response): 8.4 min on 16 vCPUs (AMD EPYC).", "pydefect, finite-size charge corrections, 11 runs: 2 to 4 s each on 4 vCPUs (Intel Xeon), summing to 24 s.", "Its runs, timed or not, include those on the perfect crystal, and any on an element, but not those behind its hull of competing phases."]}}